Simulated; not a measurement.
{"property": "binding of a point defect to a dislocation", "host": "SiC", "host_structure": "4H", "dislocation": "basal 30° Shockley partial", "burgers_vector": "1/3⟨1-100⟩, 1.78 Å long", "line": "⟨11-20⟩", "glide_plane": "(0001)", "core": "C core", "form": "glide set, with its core atoms paired along the line", "defect": "Ga in place of Si", "series": ["Substitutes for Si, and its vacancy, at the basal 30° Shockley partial (C core) in 4H-SiC, by defect", "Ga in place of Si at the dislocations of 4H-SiC, by dislocation"], "definition": "The defect's energy in the perfect crystal less that at its best place found at the core, each over the same cell without it, so that a positive value means attraction. The defect is defined by the atoms added and removed, and may take any shape. The main value has the Fermi level at the middle of each method's own gap, and on each side the charge that HSE06 makes stable there, among those found. The cores' own bands keep their filling.", "cell": "A periodic cell of 896 atoms, 12.3 Å long along the line, has two straight dislocations of opposite sign, joined by a ribbon of single Shockley stacking fault. Each lies 17 Å from the nearest other, and the cell was strained to cancel its mean stress, except along the line. The two cores are chemically unlike. One dislocation takes the defect.", "method": "Plane-wave PAW DFT in our DFT code, at 0 K, with no vibrations or spin–orbit coupling. Every run has a cutoff of 330 eV (the middle of its fade, and below the program's default for many elements) and Gaussian smearing of 0.01 eV. r²SCAN relaxed the structures, at its own lattice. The values in HSE06 and a dielectric-dependent r²SCAN hybrid (15.1% exact exchange, which is 1/ε∞ in r²SCAN) are single points on those. Each supercell's energy follows our DFT code's search for lower electronic states, magnetic ones included. The reference is a perfect supercell of 896 atoms with the same length along the line. Forces are under 0.02 eV/Å, at the k-point (¼, ¼, ¼). Charged cells have Kumagai and Oba's correction, with r²SCAN's static permittivity (a mean of 10.0), and the two cells are aligned by the potential at the atoms farthest from the cores. A charge counts only where our own test finds its carriers bound to the defect, and not spread through the cell or along a core. A carrier that only a hybrid's own relaxation would trap is missed.", "search": "At the core the learned potential PET-MAD made 68 relaxations, from unlike sites and from random leaps. At each charge of the main search another learned potential relaxed 48 starts. DFT relaxed 13 structures: the lowest of those and some sites picked for their strain or bonding, and at other charges its own lowest and some with a bond opened. The perfect crystal was searched likewise, with 6 in DFT.", "known_errors": "This kind of calculation missed its small check against measurements. In Si, r²SCAN binds neutral O 44% and neutral B 90% more strongly than measured, and neutral Au 53% more weakly, though measurements average over sites. A weaker check of sites, mostly against images of nitride alloys, passed with 9 of 10: in eight cases in GaN, AlN and diamond (four from one experiment) r²SCAN puts the solute on the observed side of the core, as its size alone would, and in GaN it picks the dislocation that gathers more Al, but not the one that gathers more Mg. Binding energies in other hosts, and the charge levels, are unchecked. In 15 repeats, a cell with 1.8 times the atoms changed r²SCAN's binding by 0.025 eV (3%) on average, and by up to 0.08 eV (20%) for a charged dopant in GaAs. In 5, a longer line changed it by 0.016 eV (1%) on average. In 29 random cases, two searches from different seeds, one twice as wide and neither with exchanges of atoms, gave main values within 0.05 eV in 25. For a vacancy and an interstitial in SiC they differed by 0.6 and 0.7 eV (19 and 66%). In 6 cases the energy at some charge differed by over 0.1 eV, so the other charges and the levels are less sure. On 67 bindings in 14 semiconductors, r²SCAN in VASP differed by 0.024 eV (2%) on average, and at most by 0.18 eV (43%), for Cu in InP. That leaves out five in which VASP ended in another spin state, and those in which it gave no value. In 58 tests of r²SCAN, PBEsol and RPBE on small cells, these settings gave forces within 0.5% of those at 600 eV with the default cores.", "charge": {"at_the_core": -1, "in_the_perfect_crystal": -1}, "binding_energy_eV": {"r²SCAN": 0.41, "HSE06": 0.43, "dielectric-dependent r²SCAN hybrid": 0.42}, "agreement": "All find attraction. They span 0.02 eV, or 5% of their mean size.", "by_charge": {"+1": {"r²SCAN at the core": "changes the other dislocation's bonds, probably by passing carriers to it", "r²SCAN in the perfect crystal": "leaves holes in a band"}, "0": {"r²SCAN at the core": "4 C at 1.98–2.24 Å, 1.0 μB", "r²SCAN in the perfect crystal": "4 C at 1.99–2.01 Å, 1.0 μB", "binding_eV": {"r²SCAN": 0.85, "HSE06": 1.12}}, "−1": {"r²SCAN at the core": "4 C at 2.03–2.06 Å, 0.0 μB", "r²SCAN in the perfect crystal": "4 C at 2.00 Å, 0.0 μB", "binding_eV": {"r²SCAN": 0.41, "HSE06": 0.43}}}, "charge_levels": {"about": "Transitions between the charges that count, in eV above the perfect crystal's valence edge, so with no shallow, hydrogen-like ones. HSE06 has only the charges that r²SCAN makes stable in or near its gap, at the core or in the crystal. The core's are given only within the window in which the clean core stays neutral, as judged by the clean array's bands and by opening a bond to trap two carriers. Here it's narrowed by a deeper trap, which separate runs found by relaxing a guest's charged form without the guest.", "r²SCAN": {"crystal's_gap": 2.61, "in_the_perfect_crystal": {"0/−1": 0.13}, "window": [0.44, 1.7], "at_the_core": {"0/−1": 0.56}, "binding_eV_with_the_Fermi_level_at_the_window's_ends": [0.53, 0.41]}, "HSE06": {"crystal's_gap": 3.14, "in_the_perfect_crystal": {"0/−1": 0.17}, "window": [0.46, 2.39], "at_the_core": {"0/−1": 0.87}, "binding_eV_with_the_Fermi_level_at_the_window's_ends": [0.84, 0.43]}}, "by_place": {"about": "r²SCAN's binding at each unlike place that it relaxed, with the charge −1 there and in the perfect crystal. The crystal has hexagonal and cubic sites, and the reference is the lower, so a place of the other sort includes their difference.", "columns": ["x from the core's middle (Å)", "y", "the clean site's volume (% over the crystal's)", "nearest atoms", "binding (eV)"], "rows": [[1.5, 0.3, 11.6, "4 C at 2.03–2.06 Å", 0.41], [-0.5, 2.7, 6.1, "4 C at 1.97–2.08 Å", 0.38], [-1.6, 0.3, 9.1, "4 C at 2.02–2.05 Å", 0.28], [-8.5, 7.9, -0.7, "4 C at 2.00 Å", -0.01, "between the dislocations"], [1.6, 0.3, 1.2, "4 C at 1.93–2.03 Å", -0.21], [-4.4, 0.3, -3.1, "4 C at 1.92–2.01 Å", -0.41]]}, "structures_in_r²SCAN": {"about": "Of the main states. Atoms are given in Å from the guest, with z along the line, and at the core y normal to (0001). The crystal's nearest neighbours are 1.89 Å apart. A Löwdin charge depends on its basis, and suits only a comparison of the two places.", "clean_core": {"period_ang": 6.16, "in_6.16_ang_of_line": {"rings_of_3_4_5_or_7_atoms": {"5": 3}, "atoms_without_their_four_usual_neighbours": {"C bonded to 1 C and 3 Si": 2}}, "shortest_and_longest_bonds_ang": {"Si–C": [1.81, 1.98], "C–C": [1.74, 1.74]}, "least_and_greatest_bond_angle_deg": [89, 128]}, "at_the_core": {"ang_from_the_core's_middle": 1.5, "side": "level with its middle", "clean_site's_Voronoi_volume_percent_over_the_crystal's": 11.6, "clean_site's_neighbours": {"C": 4}, "electron's_potential_energy_at_the_clean_site_over_the_far_atoms'_eV": -0.25, "nearest_atoms": "4 C at 2.03–2.06 Å", "ang_off_its_site": 0.05, "host_atoms_that_moved_over_0.3_bonds": 0, "Lowdin_charge_e": 0.51, "moment_added_to_the_cell_muB": 0.0, "charge_correction_eV": 0.07, "atoms": ["Ga 0.00 0.00 0.00", "C 0.97 -0.62 -1.67", "C 1.12 -0.66 1.56", "C -0.17 2.00 -0.40", "C -1.61 -0.80 0.99", "Si 0.76 2.54 1.13", "Si 0.11 0.00 2.93", "Si -1.53 -2.56 0.36", "Si 1.08 -2.47 -1.47", "Si 2.76 0.03 1.40", "C -1.53 -0.78 2.67", "Si 2.70 0.04 -1.69", "Si 1.13 -2.51 1.63", "Si -3.17 0.01 0.60", "Si 0.14 0.01 -3.23", "Si -1.97 2.50 -0.65", "C -0.12 1.90 2.68", "Si 0.76 2.55 -1.92"]}, "in_the_perfect_crystal": {"nearest_atoms": "4 C at 2.00 Å", "ang_off_its_site": 0.0, "host_atoms_that_moved_over_0.3_bonds": 0, "Lowdin_charge_e": 0.53, "moment_added_to_the_cell_muB": 0.0, "charge_correction_eV": 0.07, "atoms": ["Ga 0.00 0.00 0.00", "C -0.94 -0.67 1.63", "C -0.94 -0.67 -1.63", "C 1.88 -0.67 0.00", "C 0.00 2.00 0.00", "Si -0.02 -0.01 -3.08", "Si -0.02 -0.01 3.08", "Si 2.68 -0.01 1.53", "Si 2.68 -0.01 -1.53", "Si -2.66 -0.01 -1.55", "Si -2.66 -0.01 1.55", "Si 1.77 2.53 0.00", "Si -0.88 2.53 1.53", "Si -0.88 2.53 -1.53", "Si 1.79 -2.51 0.00", "Si -0.90 -2.51 -1.55", "Si -0.90 -2.52 1.55"]}}, "run_times": ["r²SCAN relaxation of the host alone in the dipole's cell, with a search for lower electronic states, in our DFT code (896 atoms): 552 s on 32 vCPUs (AMD EPYC).", "a search of a defect's sites and shapes, with the learned potential PET-MAD, 2 runs (896 atoms): 181 to 308 s each on 16 vCPUs (AMD EPYC, Intel Xeon).", "r²SCAN relaxation of the defect in the dipole's cell, with a search for lower electronic states, in our DFT code, 6 runs (896 atoms): 1,489 to 2,828 s each on 32 vCPUs (Intel Xeon).", "relaxations with a learned potential, and not DFT, 6 runs (896 atoms): 7 to 16 s each on one shared H100.", "r²SCAN relaxation of the defect in the dipole's cell, with a search for lower electronic states, in our DFT code, 7 runs (896 atoms): 51 to 189 s each on one H100.", "HSE06 single point of the defect in the dipole's cell, with a search for lower electronic states, in our DFT code, 2 runs (896 atoms): 66 to 69 s each on one H100.", "HSE06 single point of the host alone in the dipole's cell, with a search for lower electronic states, in our DFT code (896 atoms): 57 s on one H200.", "r²SCAN relaxation of carriers that the clean core traps, in the dipole's cell, with a search for lower electronic states, in our DFT code, 2 runs (896 atoms): 652 to 792 s each on 32 vCPUs (AMD EPYC).", "HSE06 single point of carriers that the clean core traps, in the dipole's cell, with a search for lower electronic states, in our DFT code (896 atoms): 57 s on one H200.", "dielectric-dependent r²SCAN hybrid single point of the defect in the dipole's cell, with a search for lower electronic states, in our DFT code (896 atoms): 104 s on one H100.", "dielectric-dependent r²SCAN hybrid single point of the host alone in the dipole's cell, with a search for lower electronic states, in our DFT code (896 atoms): 78 s on one H200.", "r²SCAN relaxation of the host alone in the perfect supercell, with a search for lower electronic states, in our DFT code (896 atoms): 455 s on 32 vCPUs (AMD EPYC).", "r²SCAN relaxation of the defect in the perfect supercell, with a search for lower electronic states, in our DFT code, 2 runs (896 atoms): 1,855 to 2,460 s each on 32 vCPUs (Intel Xeon).", "r²SCAN relaxation of the defect in the perfect supercell, with a search for lower electronic states, in our DFT code, 4 runs (896 atoms): 49 to 70 s each on one H100.", "HSE06 single point of the defect in the perfect supercell, with a search for lower electronic states, in our DFT code, 2 runs (896 atoms): 63 to 111 s each on one H100.", "HSE06 single point of the host alone in the perfect supercell, with a search for lower electronic states, in our DFT code (896 atoms): 61 s on one H200.", "dielectric-dependent r²SCAN hybrid single point of the defect in the perfect supercell, with a search for lower electronic states, in our DFT code (896 atoms): 88 s on one H100.", "dielectric-dependent r²SCAN hybrid single point of the host alone in the perfect supercell, with a search for lower electronic states, in our DFT code (896 atoms): 88 s on one H100."]}